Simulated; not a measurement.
{"formula": "ScCu2", "space_group": "I4/mmm", "property": "relaxed structure and ground state", "method": {"name": "revPBE+D3", "program": "dft", "in_general": "The crystal is relaxed with density functional theory in a plane-wave PAW code, using revPBE+D3, with spin. That is revPBE, a GGA functional, with the D3(BJ) correction for dispersion forces. DFT starts from a learned potential's guess (PET-MAD or PET-OMat) where that lies near the starting structure, and from the starting structure too where the guess goes far. A few collinear magnetic orders are tried wherever a moment survives, and the relaxation keeps the starting symmetry unless such an order lowers it. All this is at 0 K, for perfectly ordered crystals, without zero-point energy, spin–orbit coupling or a Hubbard U."}, "values": {"volume_Å3_per_atom": 14.12, "density_g_per_cm3": 6.75, "formation_energy_eV_per_atom": -0.239, "band_gap_eV": 0.0, "magnetic_order": "none"}, "structure": {"cell": {"a": 3.214, "c": 8.198}, "sites": [["Sc", "2a", 0, 0, 0], ["Cu", "4e", 0, 0, 0.3265]], "relaxed_in": "revPBE+D3", "starting_structure": "a calculated one from the Materials Project", "before_relaxation": {"space_group": "I4/mmm", "cell": {"a": 3.276, "c": 8.326}, "sites": [["Sc", "2a", 0, 0, 0], ["Cu", "4e", 0, 0, 0.3262]]}}, "notes_on_the_results": {"notes": ["Relaxed ScCu₂: space group I4/mmm, 3 atoms in the primitive cell, 14.12 Å³ per atom, 6.75 g/cm³", "Neighbours: Sc has 10 Cu at 2.68 Å and 4 Sc at 3.21 Å. Cu has 5 Cu (4 at 2.60 and 1 at 2.84 Å) and 5 Sc at 2.68 Å.", "Formation energy: −0.239 eV per atom, from hcp Sc (space group P6_3/mmc) and fcc Cu (space group Fm-3m).", "Magnetism: no moments. No lower state came from starting with parallel spins.", "Band gap (revPBE+D3): none, so it is a metal. The density of states at the Fermi level, averaged over about 0.1 eV, is 0.38 per eV per atom."]}, "run_times": {"this_calculation": ["revPBE+D3 single point, 4 runs (3 atoms): from 3 s (200 k-points, spin-polarised) to 4 s (864 k-points, spin-polarised, light settings) on 4 vCPUs (AMD EPYC), summing to 13 s.", "revPBE+D3 relaxation, 2 runs (3 atoms): 5 s (864 k-points, 6 steps) and 12 s (5,400 k-points, 5 steps) on 4 vCPUs (AMD EPYC).", "revPBE+D3 single point with band energies (3 atoms, 1,125 k-points, bands at 399 k-points): 5 s on 4 vCPUs (AMD EPYC).", "s-dftd3, D3 dispersion energies at several volumes (3 atoms): 1 s on 4 vCPUs (Intel Xeon).", "Together these used 2.4 vCPU-minutes."]}}